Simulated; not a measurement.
{"formula": "Bi2CuO4", "space_group": "P4/ncc", "property": "barrier to an ion's migration", "of": {"ion": "Cu", "charge": 2, "mechanism": "vacancy", "path": "the easiest that leads in all three directions"}, "method": {"name": "r²SCAN in a supercell, on paths from nudged elastic bands in the learned potential PET-OMat", "program": "The DFT code, with UPET 0.3.1 and ASE 3.30 for the paths", "known_error": ""}, "notes": ["The barrier is the least energy, above the lowest form of one isolated vacancy, at which the hops that were found join into one network in three directions. The energy to make the vacancy, its binding to other defects, and zero-point motion are left out.", "The supercell has 56 atoms and repeats every 10.3 Å, with the crystal's lattice held. The vacancy is made by removing Cu²⁺, against a uniform background charge, so no polaron goes with it.", "The potential's own figures and the size corrections come from structures that the learned potential PET-OMat relaxed and DFT didn't. The potential was trained on PBE, and has no notion of charge.", "Each energy has its own size correction, for the strain between the defect and its periodic copies, which the potential finds in a cell of 224 atoms. By a sum over point charges, the charge's interaction with its copies makes the barrier too high by about 0.9 eV divided by the static permittivity, which wasn't calculated.", "The search follows a limited number of forms and hops, and can miss a lower path.", "Fixed settings of the search for hops, unless a run says otherwise: BFGS relaxes the defect's forms to 0.015 eV/Å or for 150 steps, whichever comes first. Each hop is first relaxed halfway along, in up to 5 of the roomiest ways past the atoms in between. Only hops that may bear on a barrier, and a few more, get a band, by one of those ways. Another way gets one only if its middle lies below that band's top, so a lower way can be missed. A band starts with 5 to 9 images between its ends, and has springs of 1 eV/Å² and the improved tangent. FIRE moves it to 0.3 eV/Å or for 25 steps, and then, with its top image climbing and looser limits for the others, to 0.04 eV/Å or for 80 steps. A band that passes a resting place is split there. A top image that hasn't settled is then moved on its own, by BFGS. A hop is given up if its ends relax to other places, if over 0.12 eV/Å is left on its top image, or if an atom jumps over 2.2 Å between images. In a larger cell BFGS relaxes each form and saddle to 0.01 eV/Å or for 110 steps, with a saddle kept from moving along its unstable mode, or along its band if none is found. It counts as lost there if its fastest atom's distance to one of its 4 nearest neighbours changes by over 0.3 Å. Any band still running 120 minutes into the search is stopped, and so is any relaxation at 180 minutes.", "Fixed settings of the denser bands in PET-OMat: up to 12 hops that still have no saddle, and may decide the easiest path or the barrier that was asked for, get such bands from two starts, and keep the lower. Those have 7 to 35 images between their ends, whatever number the run has set, and springs of 5 eV/Å². FIRE moves them whole for up to 250 steps, and only then do their top images climb, by BFGS. They are given up 220 minutes into the search, and in this potential the search's other two limits on time are 180 minutes longer than usual.", "Fixed settings of DFT's correction of a hop: it takes up to 10 quasi-Newton steps, which start from the potential's force constants and move no atom over 0.2 Å. They end once the next is predicted to change the energy by under 0.02 eV, or 0.06 after the last that is allowed, and that change is added. A saddle whose first forces reach 0.15 eV/Å (rms) is also tested by a step off it, if any step is left.", "The values leave out spin–orbit coupling.", "The remaining notes are on the crystal's structure and ground state.", "r²SCAN can choose the wrong magnetic order, or give one to a crystal that really has none."], "caution": "Some of these results are doubtful; see the notes after them.", "values": {"barrier_in_all_three_directions_eV": 3.34, "hops_calculated_in_DFT": [{"between": "two Cu sites", "length_Å": 6.08, "saddle_above_the_lowest_form_eV": 3.34}], "neighbours_of_the_moving_ion": {"at_the_limiting_saddle": "2 O at 1.91 to 1.98 Å, 1 more O at 2.30 Å and 3 Bi at 2.45 to 2.87 Å", "nearest_other_atom_there": "Bi at 2.97 Å", "nearest_O_there_had_they_not_moved": "1.93 to 1.99 Å", "nearest_O_when_it_is_on_its_lattice_site": "4 at 1.93 Å"}, "size_correction_in_the_barrier_eV": -0.04, "by_the_learned_potential_alone": {"barrier_in_all_three_directions_eV": 2.83, "energies_along_the_limiting_hop_without_size_correction_eV": [0.0, 1.21, 2.1, 2.65, 2.87, 2.72, 2.87, 2.68, 2.5, 1.38, 0.01], "limiting_hop_bows_by_Å": 2.4}}, "structure": {"origin_choice": 2, "cell": {"a": 8.497, "c": 5.849}, "sites": [["Bi", "8f", 0.0815, 0.9185, 0.25], ["Cu", "4c", 0.25, 0.25, 0.0772], ["O", "16g", 0.0488, 0.1439, 0.0895]], "relaxed_in": "r²SCAN", "starting_structure": "a measured one from the Crystallography Open Database"}, "ground_state": {"method": "r²SCAN", "program": "dft", "energy_above_hull_meV_per_atom": 0, "magnetic_order": "antiferromagnetic"}, "notes_on_the_results": {"notes": ["Those differ slightly, which adds to the error of any difference between the runs, and can by itself fail a check.", "The path also needs 1 other kind of hop, with a lower saddle, which this calculation left to the potential. The search tries no hop longer than 6.3 Å, and the 3.34 eV hop is nearly that long, so it may have missed a lower path. As the potential relaxes it, the path of the 3.34 eV hop bows 2.4 Å, so there may be other ways between its ends, which weren't followed.", "In the potential, and before any correction for the cell's size, the limiting hop has a resting place on the way, 0.16 eV below the saddle.", "The supercell's net moment is 1.0 μB with the vacancy at rest, and 1.0 at the saddle, where the moving Cu has 0.0. Each was started from one pattern of spins, and other states of the spins or orbitals, which weren't searched, could shift the barrier. Hops that differ only in the spins of their two sites count as one, so another of them may be lower.", "On the potential's vacancy and saddle, r²SCAN found forces of 0.49 eV/Å (rms). Relaxing them in r²SCAN moved atoms by up to 0.08 Å. That took 4 steps for the vacancy and 4 steps for the saddle.", "Of 2 candidate hops, the potential has a finished band for each. With no correction for the cell's size, it has the limiting hop's top at 2.87 eV. The lowest hop that this calculation left to the potential is one of 2.92 Å along c, with its top at 1.53 eV.", "The easiest path, which crosses the crystal along c, takes 1.69 eV, by a calculation that rests partly on structures which only the potential relaxed.", "For such a defect a potential can be much farther from DFT than for a simple ion in a salt. To the potential this lattice is squeezed, with a mean pressure of 1.3 GPa, which can shift its own values. PET-OMat takes no spins as input, and learned mostly from parallel ones.", "In the supercell the potential has 1.53 eV for the saddle that limits its own easiest path, and on the same structures, with no atom moved, a second potential, MACE-MPA-0, has 1.45 eV.", "The remaining notes are on the crystal's structure and ground state.", "Without a U, the gap in r²SCAN of a compound with moments on an open d shell can be several times too narrow."]}, "run_times": {"this_property": ["The learned potential PET-OMat, relaxations and nudged elastic bands for a vacancy's hops, then single points of the smaller cell in MACE-MPA-0 (55 atoms, at least 2 paths, minima and saddles relaxed again with 223 atoms): 10 min on 16 vCPUs (AMD EPYC).", "The learned potential PET-OMat, finite-difference Hessian to precondition DFT's steps, 2 runs (55 atoms): 20 to 38 s each on 4 vCPUs.", "r²SCAN single point, 10 runs (55 atoms, 1 k-point, spin-polarised, charged cell): 46 s to 2.0 min each on 4 vCPUs (Intel Xeon), summing to 11 min.", "r²SCAN single point (55 atoms, 1 k-point, spin-polarised, charged cell): 3.6 min on 4 vCPUs (Intel Xeon).", "Together these used 3.7 vCPU-hours."]}}